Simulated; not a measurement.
{"formula": "H9Si3N", "space_group": "P-1", "property": "lattice thermal conductivity", "of": {"temperature_K": 300}, "method": {"name": "the phonons' Boltzmann equation with three-phonon, four-phonon and isotope scattering, and wave-like tunnelling between branches, on forces from r²SCAN+rVV10", "program": "The DFT code, phono3py 4.13 and FourPhonon 1.3, with our own scripts for the force constants", "known_error": "In our tests near 300 K, some in PBEsol, crystals that were too anharmonic for this method or had imaginary modes came out at 0.3 to 4 times the measured value."}, "notes": ["An element's sites are numbered in the order in which the structure lists them.", "Wavevectors q are in the reciprocal axes of the conventional cell.", "The remaining notes are on the crystal's structure and ground state.", "In a crystal of molecules, the gap in r²SCAN+rVV10 was typically 35 to 45% narrower than by G₀W₀ in our tests."], "caution": "Some of these results are doubtful; see the notes after them.", "structure": {"cell": {"a": 6.681, "b": 6.782, "c": 7.748, "alpha": 93.28, "beta": 99.69, "gamma": 119.57}, "sites": [["N", "2i", -0.0008, 0.0148, 0.2515], ["H", "2i", 0.1306, 0.6804, 0.7465], ["H", "2i", 0.2241, 0.4211, 0.148], ["H", "2i", 0.1916, 0.7932, 0.4151], ["H", "2i", 0.1823, 0.7955, 0.1047], ["H", "2i", 0.2367, 0.4231, 0.46], ["H", "2i", 0.3102, 0.4221, 0.8103], ["H", "2i", 0.4153, 0.1765, 0.6573], ["H", "2i", 0.4257, 0.1822, 0.9689], ["H", "2i", 0.4464, 0.148, 0.3151], ["Si", "2i", 0.086, 0.3037, 0.28], ["Si", "2i", 0.2107, 0.9346, 0.2719], ["Si", "2i", 0.2976, 0.1969, 0.7985]], "relaxed_in": "r²SCAN+rVV10", "starting_structure": "a measured one from the Crystallography Open Database"}, "values": {"conductivity_W_per_m_K": null}, "ground_state": {"method": "r²SCAN+rVV10", "program": "dft", "energy_above_hull_meV_per_atom": 28, "magnetic_order": "none"}, "notes_on_the_results": {"notes": ["The conductivity isn't settled, since the calculation gives its phonons a mean width of 35.6% of their frequencies, counting none as over 100%, which is too wide for the method, whose limit is 8%. That width may be the method's error, since the crystal has stiff bonds, with phonons up to 2238 cm⁻¹, and where such bonds swing, as in a molecular ion, this method can overstate four-phonon scattering. Without four-phonon scattering, whose calculated rates are unsure once they are so high, the mean width would be 4.4%. The fitted force constants give no imaginary phonon.", "Much of the heat would pass by tunnelling between modes, which this method overestimates in a crystal of weakly bound layers, chains or molecules. The solution itself came to 1.92 W/(m K), as a mean over directions. That and the figures below may be far off, and count as no values. In our tests, crystals that were too anharmonic mostly came out at 0.4 to 0.9 times their measured conductivities, but CuI at 4 times. The force constants were fitted to the forces in 142 randomly displaced supercells, with Born charges found by perturbation theory with r²SCAN.", "By direction, the solution came to 1.72 W/(m K) along a, 1.69 along b and 2.38 along c, and its principal values are 1.65, 1.72 and 2.38. The lowest lies 18° from the normal to a and c. The lowest isn't settled, since much of it is tunnelling between modes, which this method overestimates across weakly bound layers or chains. The middle principal value, 1.72, may be too high, since 79% of it is tunnelling between modes, which this method overestimates across weakly bound chains or molecules.", "The heat capacity is 1.58 MJ/(m³ K). In displacements as large as classical thermal motion's, the cubic forces are 17% of the harmonic ones. The strongest bonds set that figure, which says little of a loosely held atom. Over all the modes, most of which carry little heat, the phonons' widths are on average 35.6% of their frequencies, and would be 4.4% without four-phonon scattering. Four-phonon collisions make 43% of the scattering of those that carry the heat.", "Half of the heat is carried by phonons below 38 cm⁻¹, and nine tenths below 76, in a spectrum that reaches 2238 and whose widest gap runs from 1031 to 2184. Half is carried by free paths of over 3.6 nm, in modes that hold 1.4% of the heat capacity. Half is carried by phonons that are faster than 2.3 km/s, and half by those that live longer than 1.6 ps. These medians follow whichever modes still carry the heat, so more scattering can raise them.", "By frequency, in steps of 20 cm⁻¹ from zero, the shares of the heat are 6, 49, 24, 13, 2, 1 and 1%, with 4% above 140. By branch, counted from the lowest at each wavevector, the first 6 carry 22, 28, 29, 8, 5 and 2%, and the other 72 together 8%.", "These are the 8 modes with the largest shares of the heat on this mesh of 245 wavevectors, each with its number of equivalent wavevectors, its frequency, speed and lifetime, and their joint share: branch 3 at q = (0, 0, 1/5), ×2, 31 cm⁻¹, 3.3 km/s, 4.9 ps, 3.4%; branch 3 at q = (1/7, 0, 0), ×2, 33 cm⁻¹, 3.6 km/s, 3.9 ps, 2.8%; branch 3 at q = (0, 1/7, 0), ×2, 33 cm⁻¹, 3.9 km/s, 3.3 ps, 2.6%; branch 2 at q = (0, 0, 1/5), ×2, 16 cm⁻¹, 2.3 km/s, 7.2 ps, 2.4%; branch 3 at q = (1/7, −1/7, 0), ×2, 34 cm⁻¹, 3.9 km/s, 2.4 ps, 2.0%; branch 3 at q = (−1/7, 1/7, 1/5), ×2, 35 cm⁻¹, 3.8 km/s, 2.5 ps, 1.9%; branch 3 at q = (1/7, −1/7, 1/5), ×2, 36 cm⁻¹, 3.7 km/s, 2.6 ps, 1.8%; branch 2 at q = (1/7, 0, 0), ×2, 20 cm⁻¹, 2.5 km/s, 5.3 ps, 1.8%. The modes nearest Γ also stand for the longer waves that the mesh misses, so their shares, and those of the lowest frequencies, depend on the mesh. The four-phonon rates are sampled at random, so the lifetime and share of a mode that is scattered mostly that way can be far off.", "It would be 22% higher without four-phonon scattering, the same with one isotope of each element, and the same by relaxation times, which treat every collision as resisting the flow. Tunnelling between modes gives 81% of it, or 1.6 W/(m K), which is left out of the shares of the heat above. Our own correction for the longest sound waves, which phono3py's mesh samples poorly, gives 3% of the conductivity. In grains of 100 nm, whose walls scatter every phonon, it is 1.90 W/(m K), or 99% as much. That includes 1.6 W/(m K) of tunnelling, which was calculated again with the walls' scattering added to the modes' widths. Of the heat in those grains, tunnelling aside, half is carried below 39 cm⁻¹ and nine tenths below 77, and the lowest three branches carry 77%. Tunnelling isn't calculated again for the mean values without four-phonon scattering and with one isotope of each element, but is held at 1.6 W/(m K).", "By the fitted force constants, the lowest optical mode at Γ is 45 cm⁻¹, moving the atoms mostly along a, with 78% of its kinetic energy on Si (29% on Si2 and 25% on Si3) and 14% on N; and the lowest mode of the waves that double the cell, at q = (0, 0, 1/2), is 22 cm⁻¹, moving the atoms mostly along a, with 78% of its kinetic energy on Si (27% on Si2 and 26% on Si1) and 13% on N. Under 40 cm⁻¹ the fit can be off by tens of cm⁻¹, and can hide a weak instability. A mode can be low because its atoms are heavy, so these shares needn't show which atom is held most loosely.", "At 300 K its phonons are strongly damped. Heat then also shifts their frequencies, which is left out, and can change the value by a third or more. The widths and the four-phonon share may be too high, and the conductivity too low, since the crystal has stiff bonds, with phonons up to 2238 cm⁻¹, and where such bonds swing, as in a molecular ion, this method can overstate four-phonon scattering. Hydrogen's zero-point motion is large, and its effect on the force constants is left out. In our test, r²SCAN gave LiH 1.5 times its measured conductivity, and NaH 3 times a pressed pellet's.", "In its harmonic spectrum, by frozen waves, a mode at Γ or on the zone's boundary is too soft, beside the calculation's noise, to be sure of its frequency or that it's real.", "The remaining notes are on the crystal's structure and ground state.", "Its volume ends 9% smaller than in the measured structure from which it began. The calculation leaves out thermal and zero-point expansion."]}, "run_times": {"this_property": ["Drawing of randomly displaced supercells: 4 s on 4 vCPUs (AMD EPYC).", "r²SCAN+rVV10 single point, 146 runs: from 5 s (130 atoms, 2 k-points) to 20 s (78 atoms, 2×2×2 k-mesh) on 16 vCPUs (Intel Xeon), summing to 23 min.", "r²SCAN DFPT permittivity and Born charges with their ground state (26 atoms, 48 k-points, further k-points of its own for the field's response): 13 s on 16 vCPUs (Intel Xeon).", "phono3py and FourPhonon, phonon Boltzmann transport with three-phonon scattering and randomly sampled four-phonon processes, after a fit of force constants to given forces (26 atoms, 245 three-phonon q-points): 24 min on 16 vCPUs (AMD EPYC).", "Together these used 13 vCPU-hours."]}}